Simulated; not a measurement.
{"formula": "CsRuIO6", "space_group": "P312", "property": "magnetic ground state among collinear orders", "method": {"name": "r²SCAN", "program": "dft", "known_error": "On insulators without a U in our tests, it told rightly whether a magnet has a net moment or is an antiferromagnet in 124 of 135, missed measured ordered moments by 0.4 μB on average, and gave an order to 9 of 22 that really have none. Its competing phases and elements may have used any of our builds. Put on one zero, their energies agreed within 0.13 meV per atom in nine of ten, but about one magnetic run in fifty ended in another state."}, "notes": ["The moments are spins alone, and a site's is that within a sphere whose radius is about 0.4 of its atom's shortest bond. That holds only a third to three quarters of a 4d or 5d ion's spin.", "The values with spin–orbit coupling rest on a further run, with no atom moved and the spins started along c. All the others leave it out.", "The magnetic orders were compared without spin–orbit coupling, which is strong on Ru, and can change which is lowest."], "caution": "Some of these results are doubtful; see the notes after them.", "structure": {"cell": {"a": 5.222, "c": 6.793}, "sites": [["Cs", "1a", 0, 0, 0], ["Ru", "1d", "1/3", "2/3", 0.5], ["I", "1f", "2/3", "1/3", 0.5], ["O", "6l", 0.3924, 0.0091, 0.6613]], "relaxed_in": "r²SCAN", "starting_structure": "a calculated one from the Alexandria database"}, "values": {"magnetic_order": "ferromagnetic", "kind_of_order_is_decided_in_this_method": false, "net_moment_μB_per_formula_unit": 2.0, "magnetisation_T": 0.15, "site_moments_μB": {"Ru": 1.15, "O": 0.07}, "with_spin_orbit": {"sizes_of_spin_moments_μB": {"Ru": 1.14}, "net_spin_moment_μB_per_formula_unit": 2.0}, "without_it_on_the_same_k_points": {"sizes_of_spin_moments_μB": {"Ru": 1.14}, "net_spin_moment_μB_per_formula_unit": 2.0}, "list_of_orders": [{"order": "spins opposed in none of the Ru–Ru pairs at 5.22 Å and all at 6.79 Å", "energy_meV_per_magnetic_atom": -0.2}, {"order": "spins opposed in none of the Ru–Ru pairs at 5.22 Å and half at 6.79 Å", "energy_meV_per_magnetic_atom": -0.1}, {"order": "parallel spins", "energy_meV_per_magnetic_atom": 0}, {"order": "spins opposed in 1/3 of the Ru–Ru pairs at 5.22 Å and all at 6.79 Å", "energy_meV_per_magnetic_atom": 9.9}]}, "ground_state": {"method": "r²SCAN", "program": "dft", "energy_above_hull_meV_per_atom": 35}, "notes_on_the_results": {"notes": ["By their coarse meshes of k-points, the list's energies can be several meV off.", "The magnetic order is undecided, since the lowest states are too close to rank with confidence. One of them has opposed spins and no net moment, and the values are for another.", "No state is clearly lower than this one, of those found from seven collinear starts. The list's distances and energies, per Ru, are from rougher runs with fewer k-points, on the structure relaxed from parallel spins. With the full k-points, and relaxed only where that promised a gain, the best other state lies 0.2 meV per Ru lower. That is so slight that parallel spins are shown by convention. The list leaves out further states, from +19.6 up.", "Without a U, the gap in r²SCAN of a compound with moments on an open d shell can be several times too narrow."]}}